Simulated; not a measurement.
{"material": "amorphous Hf₄₈Zr₂₉La₂₃ oxide", "family": "amorphous high-κ oxides", "design": {"base": "Hf", "second": "Zr", "second_percent": 29, "third": "La", "third_percent": 23, "fourth": null, "fourth_percent": 0, "nitrogen": 0}, "nominal_atomic_percent": {"Hf": 16.64, "La": 7.97, "O": 65.34, "Zr": 10.05}, "method": "One cell of this glass, which learned potentials quenched from the melt and DFT then relaxed. One cell's values scatter about the glass's. Springs kept the hot anions from pairing. So fast a quench leaves more disorder than a real glass has, and the composition may really crystallise or unmix. VASP then calculated the cells in r²SCAN+rVV10 at one k-point, without spin. A cell counts as relaxed if no force is over 0.15 eV/Å. A learned potential proposes how the ions follow a strain or a field, and directions in which it slides are pinned. That can leave one cell's modulus a fifth too high. The moduli are Voigt's averages, an upper bound. Neighbours are counted within 1.32 times the cation's usual distance to its three nearest anions, and their means are over the cations. The mean bond length averages each kind of bond's median. The formation energy is from the elements' crystals and molecules, whose runs had their own cutoff and k-meshes, with no correction. The electrons' responses are plain r²SCAN's. The spectrum is of independent electrons on a finer mesh, with the empty bands raised by HSE06's shift. Tauc's line is fitted where α is 30,000 to 200,000 per cm, and no gap is given where it ends well below the cells' lowest transitions. The index is at 633 nm, from ε∞ in a finite field, with that spectrum's dispersion.", "check_against_measurements": {"summary": "Against measurements on dense films and bulk glasses of oxides and oxynitrides, this method's mean error, and its root-mean-square error in a change, were: density 1% low and 5% (45 cases); Young's modulus 18% low and 21% (29 cases); index 1% high and 3% (34 cases); dielectric constant κ 3% low and 37% (76 cases); Tauc gap 13% low and 23% (31 cases, and 1 with no value). Over amorphous materials of all sorts, they were 1% high and 2% for 50 bond lengths, and 1% high and 13% for 53 coordination numbers. No formation energy or thermal conductivity was compared.", "properties": {"density": {"bar": "met", "least_change_taken_as_resolved": "12%"}, "Young's modulus": {"bar": "missed, with an error in a change of 21% (23% among films), against a bar of 11% and 64% for predicting no change", "least_change_taken_as_resolved": "26%"}, "refractive index": {"bar": "missed, with an error in a change of 4.1% among films, against a bar of 3.5% and 19% for predicting no change", "least_change_taken_as_resolved": "7%"}, "dielectric constant κ": {"bar": "missed, with an error in a change of 37% (45% among films), against a bar of 15% and 90% for predicting no change", "least_change_taken_as_resolved": "57%"}, "Tauc gap": {"bar": "missed, with an error in a change of 23%, against a bar of 9% and 39% for predicting no change", "least_change_taken_as_resolved": "26%"}, "mean bond length": {"bar": "missed, with an error in a change of 2.7% among films, against a bar of 2% and 22% for predicting no change", "least_change_taken_as_resolved": "4%"}, "mean coordination number": {"bar": "missed, with an error in a change of 13% (15% among films), against a bar of 10% and 69% for predicting no change", "least_change_taken_as_resolved": "17%"}}}, "atoms_in_the_cell": {"Hf": 17, "La": 8, "O": 66, "Zr": 10}, "density_g_per_cm3": 7.44, "youngs_modulus_gpa": 128.86, "mean_coordination": 6.514, "mean_bond_length_angstrom": 2.215, "formation_energy_ev_per_atom": -3.746, "bulk_modulus_gpa": 102.99, "shear_modulus_gpa": 49.889, "failures": [], "structure_from_the_learned_potential": {"cubic_cell_side_angstrom": 11.114, "positions_angstrom": {"Hf": [[0.235, 4.124, 3.615], [2.239, 6.952, 2.324], [10.468, 7.665, 5.038], [10.866, 9.015, 1.868], [5.199, 0.904, 3.338], [5.847, 9.764, 6.027], [2.532, 0.192, 7.718], [7.825, 7.053, 3.25], [9.024, 0.18, 10.646], [5.192, 8.752, 2.323], [8.436, 10.446, 3.545], [7.926, 8.018, 0.193], [10.648, 1.65, 5.825], [7.787, 2.351, 8.281], [1.2, 5.919, 10.535], [6.111, 10.246, 8.959], [2.648, 2.269, 4.859]], "La": [[2.793, 10.612, 0.174], [2.293, 10.049, 4.39], [3.541, 3.547, 1.615], [11.072, 8.821, 8.96], [1.345, 4.986, 7.121], [8.142, 2.843, 2.602], [6.656, 6.635, 7.95], [0.469, 2.386, 9.735]], "O": [[4.865, 5.411, 9.4], [5.128, 10.817, 1.642], [1.861, 3.102, 3.101], [10.816, 4.611, 10.692], [7.251, 0.951, 3.775], [7.29, 9.075, 2.365], [7.009, 0.96, 9.571], [10.533, 3.848, 7.918], [4.716, 2.755, 10.758], [10.853, 5.651, 5.167], [10.487, 2.836, 2.227], [9.324, 1.923, 9.667], [2.81, 1.729, 8.953], [3.367, 5.516, 3.404], [10.247, 8.749, 6.671], [2.784, 6.729, 6.34], [7.152, 8.934, 7.654], [9.72, 11.032, 5.111], [9.083, 1.328, 7.057], [0.761, 5.579, 2.446], [9.681, 3.18, 4.677], [7.503, 3.426, 6.355], [2.134, 4.387, 9.411], [0.102, 6.497, 8.89], [4.412, 10.159, 7.598], [3.204, 0.963, 3.207], [5.962, 7.457, 0.746], [10.979, 0.547, 0.089], [2.588, 7.222, 9.396], [7.258, 9.827, 10.607], [5.853, 7.236, 3.606], [3.44, 3.59, 6.705], [9.531, 8.524, 3.419], [8.747, 5.824, 7.32], [0.724, 0.981, 7.317], [7.643, 9.513, 5.182], [4.719, 2.641, 4.463], [5.055, 8.254, 9.214], [9.72, 9.16, 0.182], [4.974, 7.977, 6.352], [3.213, 0.673, 5.875], [9.999, 10.911, 2.378], [7.861, 4.974, 3.655], [8.711, 6.764, 1.532], [1.351, 10.249, 2.07], [2.039, 9.957, 9.208], [0.884, 7.64, 0.717], [5.68, 2.353, 1.968], [8.314, 6.921, 9.734], [1.002, 3.305, 5.493], [8.6, 6.92, 5.085], [9.379, 10.343, 8.803], [4.722, 11.049, 10.187], [5.052, 10.124, 4.194], [2.948, 5.752, 0.645], [7.867, 1.128, 0.947], [3.501, 8.126, 3.579], [0.861, 8.083, 3.603], [7.774, 4.112, 9.198], [2.034, 1.826, 0.752], [3.573, 8.356, 1.057], [0.871, 1.007, 4.314], [5.614, 5.416, 5.912], [6.738, 0.167, 7.108], [5.632, 2.736, 8.006], [2.013, 9.384, 6.699]], "Zr": [[4.0, 3.432, 9.03], [3.335, 8.261, 7.732], [0.634, 1.211, 2.103], [8.736, 10.369, 6.856], [4.35, 6.959, 10.605], [4.262, 6.575, 4.867], [5.468, 3.468, 6.138], [9.472, 5.132, 9.156], [8.768, 4.849, 5.567], [5.927, 1.147, 0.229]]}}, "structure_relaxed_by_dft": {"cubic_cell_side_angstrom": 11.092, "positions_angstrom": {"Hf": [[0.228, 4.129, 3.6], [2.238, 6.95, 2.312], [10.463, 7.663, 5.035], [10.847, 9.0, 1.869], [5.188, 0.905, 3.339], [5.824, 9.75, 6.016], [2.534, 0.189, 7.684], [7.818, 7.067, 3.268], [9.032, 0.163, 10.639], [5.178, 8.739, 2.309], [8.432, 10.438, 3.533], [7.904, 8.007, 0.206], [10.617, 1.657, 5.816], [7.772, 2.333, 8.259], [1.192, 5.888, 10.526], [6.097, 10.232, 8.942], [2.646, 2.289, 4.87]], "La": [[2.746, 10.624, 0.131], [2.311, 10.042, 4.365], [3.567, 3.547, 1.658], [11.03, 8.793, 8.986], [1.347, 4.973, 7.116], [8.12, 2.85, 2.591], [6.615, 6.617, 7.935], [0.478, 2.37, 9.706]], "O": [[4.86, 5.39, 9.373], [5.118, 10.791, 1.651], [1.856, 3.11, 3.114], [10.786, 4.58, 10.656], [7.228, 0.951, 3.775], [7.277, 9.062, 2.356], [6.985, 0.958, 9.552], [10.458, 3.827, 7.853], [4.715, 2.737, 10.754], [10.843, 5.651, 5.148], [10.469, 2.819, 2.231], [9.307, 1.901, 9.647], [2.812, 1.686, 8.967], [3.342, 5.512, 3.402], [10.234, 8.735, 6.674], [2.765, 6.714, 6.346], [7.123, 8.923, 7.626], [9.707, 11.007, 5.082], [9.065, 1.3, 7.041], [0.756, 5.569, 2.405], [9.653, 3.171, 4.671], [7.491, 3.407, 6.355], [2.121, 4.359, 9.387], [0.087, 6.469, 8.88], [4.408, 10.149, 7.585], [3.185, 0.985, 3.186], [5.946, 7.435, 0.749], [11.029, 0.477, 0.027], [2.57, 7.179, 9.372], [7.239, 9.824, 10.606], [5.841, 7.225, 3.606], [3.422, 3.574, 6.667], [9.519, 8.532, 3.425], [8.696, 5.815, 7.313], [0.735, 1.004, 7.302], [7.612, 9.491, 5.151], [4.706, 2.654, 4.429], [5.04, 8.236, 9.191], [9.695, 9.143, 0.182], [4.951, 7.967, 6.336], [3.243, 0.683, 5.86], [9.985, 10.903, 2.333], [7.851, 4.979, 3.65], [8.722, 6.786, 1.549], [1.363, 10.234, 2.069], [2.068, 9.876, 9.143], [0.878, 7.637, 0.694], [5.695, 2.353, 1.973], [8.284, 6.898, 9.726], [0.981, 3.309, 5.482], [8.602, 6.922, 5.094], [9.339, 10.309, 8.793], [4.708, 11.012, 10.178], [5.014, 10.107, 4.186], [2.947, 5.731, 0.647], [7.869, 1.123, 0.952], [3.496, 8.111, 3.56], [0.861, 8.064, 3.582], [7.737, 4.09, 9.195], [2.032, 1.859, 0.761], [3.56, 8.342, 1.042], [0.873, 1.01, 4.319], [5.624, 5.408, 5.899], [6.725, 0.176, 7.088], [5.611, 2.711, 7.988], [2.022, 9.38, 6.644]], "Zr": [[4.004, 3.409, 9.034], [3.309, 8.254, 7.727], [0.667, 1.217, 2.135], [8.719, 10.331, 6.84], [4.331, 6.942, 10.585], [4.257, 6.568, 4.867], [5.461, 3.456, 6.122], [9.432, 5.12, 9.136], [8.752, 4.844, 5.565], [5.927, 1.124, 0.238]]}}, "run_times": ["melt and quench on the learned potential PET-MAD-S 1.6 (with VASP's single points, to correct its pressure), 6 runs (98 to 101 atoms): 4,096 to 18,028 s each on 4 vCPUs (AMD EPYC, Intel Xeon).", "r²SCAN+rVV10 relaxation in VASP, 6 runs (98 to 101 atoms): 769 to 5,463 s each on 16 vCPUs (AMD EPYC, Intel Xeon).", "r²SCAN response to a field in VASP, 4 runs (98 to 101 atoms): 1,877 to 3,879 s each on 16 vCPUs (AMD EPYC, Intel Xeon).", "r²SCAN+rVV10 force constants in VASP, 4 runs (98 to 101 atoms): 734 to 1,365 s each on 16 vCPUs (AMD EPYC, Intel Xeon).", "r²SCAN+rVV10 elastic constants in VASP, 6 runs (98 to 101 atoms): 1,213 to 2,364 s each on 16 vCPUs (AMD EPYC, Intel Xeon).", "HSE06 levels in VASP, 4 runs (98 to 101 atoms): 311 to 675 s each on 16 vCPUs (AMD EPYC, Intel Xeon).", "r²SCAN optical spectrum in VASP, 4 runs (98 to 101 atoms): 1,131 to 2,280 s each on 16 vCPUs (AMD EPYC, Intel Xeon)."]}